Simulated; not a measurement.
{"formula": "Pd2Si", "space_group": "P-62m", "property": "sound speeds, the Debye temperature, and rough estimates of the thermal conductivity", "method": {"name": "Christoffel's equation for sound, starting from the crystal as relaxed in r²SCAN", "program": "dft", "run_in": "r²SCAN", "by_quantity": ["Debye temperature, longitudinal speed of sound, transverse speed of sound: r²SCAN, from the elastic constants"], "in_general": "The elastic constants, from strained cells in the ground state's own method, give the speeds and the Debye temperature. Cahill's model gives the conductivity of a glass, and Slack's formula a rough one for the crystal, with no scattering calculated and the anharmonicity guessed from Poisson's ratio. In our test on 51 measured crystals, with r²SCAN's elastic constants, Slack's was typically off by a factor of 2.6, either way. The ground state's own program gives the stresses. Our own scripts fit the elastic constants to them, and apply the published formulas."}, "values": {"longitudinal_sound_speed_of_a_polycrystal_in_km/s": 5.27, "shear_sound_speed_of_a_polycrystal_in_km/s": 2.37, "Debye_mean_of_the_sound_speeds_in_km/s": 2.6, "highest_sound_speed_in_any_direction_in_km/s": 5.67, "lowest_sound_speed_in_any_direction_in_km/s": 1.77, "acoustic_impedance_of_a_polycrystal_in_MRayl": 49.9, "Debye_temperature_from_the_elastic_constants_in_K": 321, "least_lattice_thermal_conductivity_at_300_K_by_Cahill's_model_in_W/(m_K)": 0.85, "lattice_thermal_conductivity_at_300_K_by_Slack's_formula_in_W/(m_K)": null}, "structure": {"cell": {"a": 6.464, "c": 3.509}, "sites": [["Pd", "3f", 0.3937, 0, 0], ["Pd", "3g", 0.7354, 0, 0.5], ["Si", "1a", 0, 0, 0], ["Si", "2d", "1/3", "2/3", 0.5]], "relaxed_in": "r²SCAN", "starting_structure": "a measured one from the Crystallography Open Database"}, "notes_on_the_results": {"notes": ["Sound, from the elastic constants by the DFT code's r²SCAN: in a polycrystal 5.27 km/s lengthwise and 2.37 in shear, from a bulk modulus of 192 GPa, a shear modulus of 53.3 GPa and a density of 9.45 g/cm³. Its acoustic impedance is 49.9 MRayl.", "The three waves' speeds in km/s are 5.18, 3.30 and 1.96 along a; 4.65, 3.30 and 3.30 along c. Over all directions they range from 1.77 to 5.67.", "Debye temperature: 321 K, from a mean speed of 2.60 km/s, which is over the single crystal's directions and weights the slowest waves most.", "Cahill's model gives 0.85 W/(m K) at 300 K for the conductivity that its lattice would have as a glass, which is roughly the least that it could have.", "In r²SCAN it is a metal, whose electrons carry and scatter heat, so Slack's estimate is left out."]}, "run_times": {"this_calculation": ["r²SCAN relaxation in a fixed cell for the elastic constants, 4 runs (9 atoms, 2,299 k-points): from 37 s (4 steps) to 3.4 min (5 steps) on 16 vCPUs (AMD EPYC), summing to 7.3 min."]}}